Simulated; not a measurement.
{"formula": "Ho2Be2SiO7", "space_group": "P-42_1m", "property": "Seebeck coefficient against doping and temperature", "of": {"carriers": "electrons"}, "method": {"name": "Boltzmann equation at a constant relaxation time, on r²SCAN's bands with spin–orbit coupling", "program": "VASP 6.6.1 and BoltzTraP2 26.3.1", "known_error": "In our only tests with gaps over 1 eV in r²SCAN, on three oxides and TiCoSb, whose gaps reach 2.2 eV, it fell short of all 14 measured coefficients, typically by a third."}, "notes": ["The bands are VASP's, with its own PAW files, since our DFT code can't give spin–orbit coupling with the PAW files that we made to hold 4f in the core. So their gap without the coupling can differ from the ground state's.", "BoltzTraP2 interpolated the bands from 66 k-points that symmetry leaves distinct, and misses further points near the edges by about 3 meV.", "Each mass is that of one parabolic band with as many electrons and the same conductivity or Seebeck coefficient.", "The values without an axis are for grains of all orientations side by side.", "While one sign of carrier conducts, the coefficient depends on how the relaxation time changes with energy, and not on its length. The second set of values has scattering in proportion to the density of states, which in doped crystals missed measurements by more, nearly always falling short, and sometimes had the wrong sign.", "The highest power factor is sought among the dopings of 10¹⁷ to 10²¹ per cm³ that give the coefficient the carriers' own sign, and leave the Fermi level within 0.5 eV of the gap.", "Doping only moves the Fermi level in the static crystal's bands, which is crude at 10²¹ per cm³. Phonon drag and polarons are left out, and whether the crystal can be so doped or so heated isn't calculated.", "The remaining notes are on the crystal's structure and ground state.", "Ho is calculated as trivalent, with its 4f electrons held in the core, so their moment and levels are left out. Its PAW file is pslibrary's, regenerated with an added f projector that was set by agreement with VASP.", "The gap in r²SCAN is usually too narrow, but the 4f levels that are left out, above all Pr's and Tb's, can really lie inside a wide gap, and make the real one narrower still."], "structure": {"cell": {"a": 7.25, "c": 4.73}, "sites": [["Ho", "4e", 0.1586, 0.6586, 0.4923], ["Be", "4e", 0.3628, 0.8628, 0.0415], ["Si", "2a", 0, 0, 0], ["O", "2c", 0, 0.5, 0.8172], ["O", "4e", 0.3585, 0.8585, 0.7079], ["O", "8f", 0.0818, 0.1623, 0.7984]], "relaxed_in": "r²SCAN", "starting_structure": "a measured one from the Crystallography Open Database"}, "values": {"net_doping_per_cm3": [1e+18, 1e+19, 1e+20, 1e+21], "seebeck_coefficient_microvolt_per_K": {"300 K": [-426, -234, -81, -14], "600 K": [-518, -322, -143, -35], "900 K": [-573, -376, -189, -62]}, "seebeck_coefficient_with_scattering_by_density_of_states_microvolt_per_K": {"300 K": [-374, -186, -48, 20], "600 K": [-463, -268, -94, 28], "900 K": [-513, -316, -131, 18]}, "seebeck_coefficient_by_axis_microvolt_per_K": {"a": {"300 K": [-426, -234, -80, -7], "600 K": [-516, -320, -141, -16], "900 K": [-568, -371, -183, -33]}, "c": {"300 K": [-427, -235, -82, -27], "600 K": [-521, -324, -147, -66], "900 K": [-583, -386, -203, -106]}}, "conductivity_over_relaxation_time_1e18_per_ohm_m_s": {"300 K": [0.045, 0.45, 4.2, 24], "600 K": [0.042, 0.42, 3.9, 22], "900 K": [0.038, 0.38, 3.5, 20]}, "conductivity_over_relaxation_time_by_axis_1e18_per_ohm_m_s": {"a": {"300 K": [0.048, 0.47, 4.4, 23], "600 K": [0.044, 0.44, 4.1, 21], "900 K": [0.039, 0.39, 3.6, 18]}, "c": {"300 K": [0.041, 0.4, 3.8, 26], "600 K": [0.038, 0.38, 3.6, 25], "900 K": [0.035, 0.35, 3.3, 24]}}, "fermi_level_above_the_conduction_band_bottom_eV": {"300 K": [-0.06, 0.0, 0.12, 0.46], "600 K": [-0.18, -0.06, 0.1, 0.43], "900 K": [-0.33, -0.15, 0.06, 0.4]}, "conductivity_mass_in_electron_masses": {"300 K": [0.62, 0.62, 0.68, 1.2], "600 K": [0.67, 0.67, 0.72, 1.3], "900 K": [0.75, 0.75, 0.8, 1.4]}, "seebeck_mass_in_electron_masses": {"300 K": [0.59, 0.6, 0.61, 0.48], "600 K": [0.6, 0.6, 0.61, 0.59], "900 K": [0.62, 0.62, 0.63, 0.7]}, "highest_power_factor_over_relaxation_time_1e10_W_per_m_K2_s": {"300 K": 3.1, "600 K": 8.0, "900 K": 13}, "doping_at_that_power_factor_per_cm3": {"300 K": 4e+19, "600 K": 1e+20, "900 K": 2e+20}, "seebeck_coefficient_at_that_power_factor_microvolt_per_K": {"300 K": -138, "600 K": -145, "900 K": -153}, "gap_of_these_bands_eV": 5.82}, "ground_state": {"method": "r²SCAN", "program": "our DFT code", "energy_above_hull_meV_per_atom": 0, "magnetic_order_without_4f_moments": "none"}, "notes_on_the_results": {"notes": ["The bands have a gap of 5.82 eV, against a gap of 5.84 eV without spin–orbit coupling. The 4f electrons of Ho are held in the core. That leaves out their moments, which would scatter the carriers, and their levels, which may lie in the gap and trap them.", "Within 0.3 eV of their bottom, the conduction bands have minima at Γ (one valley)."]}, "run_times": {"this_property": ["VASP, r²SCAN single point, 2 runs (24 atoms): 2.8 min (24 k-points, light settings) and 4.0 min (72 k-points) on 4 vCPUs.", "VASP, r²SCAN single point with band energies (24 atoms, 48 k-points, bands at 40 k-points): 11 min on 4 vCPUs (Intel Xeon).", "VASP, r²SCAN+SOC single point with band energies, 3 runs (24 atoms, 48 k-points): from 15 min (bands at 26 k-points) to 33 min (bands at 55 k-points) on 16 vCPUs (AMD EPYC), summing to 68 min.", "BoltzTraP2, band interpolation and Boltzmann transport (24 atoms, 36 bands, 66 irreducible k-points): 10 s on 4 vCPUs (Intel Xeon).", "BoltzTraP2, band interpolation and search for valleys (24 atoms, 36 bands, 66 irreducible k-points): 3 s on 4 vCPUs (Intel Xeon).", "Together these used 19 vCPU-hours."]}}